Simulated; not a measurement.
{"film": "amorphous Ga–Zn oxide (Ga:Zn = 1:5)", "defect": "none", "method": "Plane-wave PAW DFT in VASP 6.6.1, with the potentials In_d, Ga_d_GW, Zn, O and H, at 450 eV, in a periodic amorphous cell of about 72 metal atoms, made self-consistent at the one k-point (¼, ¼, ¼). Each run begins with a rough one in PBEsol, which in a charged cell gives a BRMIX warning, as it starts from neutral atoms. Every run is a single point at a structure that r²SCAN relaxed in our DFT code, in a cell that a learned potential had quenched. The O K edge is the absorption of X-rays by one O's 1s electron, in the dipole approximation, as the mean of three polarisations. The cell is made self-consistent, without spin, with a whole 1s electron or half of one taken from that O and from the cell, in the meta-GGA r²SCAN or LAK. With that density held, the empty levels are found at four special k-points. A line's energy is its level, plus the cost in total energy of the whole hole in the same functional, plus one constant for each method, which puts crystalline ZnO's highest peak at 537.6 eV, the median of seven published spectra, which span 1.1 eV. Lines are Gaussians, 1 eV wide at half height, and there are no vibrations or excitations of a second electron. Everything is for 528 to 548 eV. The edge is where the cross-section first reaches 0.25 Mb, the mean energy is weighted by it, and a peak is a maximum that stands out by 3% of the highest. An initial-state shift is the depth of r²SCAN's 1s level with no hole, less the mean in the perfect cell. The O were drawn at random. In, Ga and Zn count as bonded to O within 2.65, 2.35 and 2.5 Å, and to H within 2.45, 2.2 and 2.25, and H to O within 1.3.", "film's_making": "The film is modelled by 7 cubic, periodic and stoichiometric cells of 150 atoms, with no surface and no hydrogen of their own. A learned potential cooled each from a melt, at 30 K/ps from 1,900 to 700 K, at no pressure. Most compositions were cooled more slowly, but those like this one then tend to crystallise. 1 more of this film's cells was dropped for beginning to crystallise. r²SCAN relaxed the cells to zero pressure, though a cube keeps a shear stress of about 1 GPa, and aged them: it put a vacancy (neutral, and +2) or a proton at each O, or a hydride beside each metal atom, relaxed, undid that and relaxed again, and kept any form that was over 0.04 eV lower with no O–O or metal–metal bond. A wider search can still find lower ones. A sputtered or ALD film isn't made so, and its structure may differ.", "known_errors": "At three sites in r²SCAN with a whole hole, a 3×3×3 mesh in place of the four k-points changed the cross-section by 1% on average, and moved the edge and peaks by at most 0.1 eV, though a faint peak can come or go. No larger cell was tried, and no second code has repeated a spectrum.", "lab_check": "Six measured peaks of crystalline β-Ga₂O₃, In₂O₃ and Mg(OH)₂ were compared with our nearest ones. On the scale that we had fixed beforehand, from the highest peaks of ZnO and MgO, r²SCAN's with a whole hole were 1.0 eV off on average, or 30% of the peaks' spacing, which misses our bar of 15%. That matched different peaks of MgO, so after seeing the spectra we set the scale here on ZnO alone. On it the miss is 0.5 eV (15%) with a whole hole in either functional, which is no fresh test. Half a hole does as well on the oxides, but gives no separate first peak in the hydroxide. The heights weren't checked, and we found no measured spectrum of a film like these or of a defect.", "series": "O K edges: perfect cells of amorphous Ga–Zn oxide (Ga:Zn = 1:5)", "cell": {"name": "cell 3", "atoms": "Ga12 Zn60 O78", "side_Å": 12.41, "film's_density_g/cm³": 5.27}, "atoms": [{"O": "atom 86", "neighbours_(and_how_many_O_each_metal_has)": "Zn at 1.92 Å (4 O), Zn at 1.96 Å (4 O), Zn at 2.04 Å (5 O), Zn at 2.07 Å (4 O)", "initial-state_shift_in_r²SCAN_eV": -0.01, "cross-section_in_Mb_at_every_0.5_eV_from_528_eV": {"r²SCAN, whole hole": "0.00 0.00 0.00 0.00 0.00 0.01 0.04 0.11 0.24 0.43 0.70 0.88 0.89 0.89 0.99 1.05 0.97 0.88 0.84 0.77 0.69 0.67 0.68 0.61 0.53 0.46 0.39 0.38 0.39 0.40 0.40 0.39 0.37 0.36 0.39 0.40 0.38 0.37 0.35 0.34 0.34"}, "peaks_in_eV_(and_Mb)": {"r²SCAN, whole hole": "535.4 (1.05), 545.4 (0.40)", "r²SCAN, half a hole": "535.3 (1.12), 538.8 (0.93)", "LAK, whole hole": "535.3 (1.00), 545.5 (0.40)"}, "edge_eV": {"r²SCAN, whole hole": 532.03, "r²SCAN, half a hole": 531.96, "LAK, whole hole": 531.9}, "mean_energy_eV": {"r²SCAN, whole hole": 538.52, "r²SCAN, half a hole": 538.77, "LAK, whole hole": 538.46}}, {"O": "atom 135", "neighbours_(and_how_many_O_each_metal_has)": "Zn at 1.95 Å (4 O), Zn at 1.96 Å (4 O), Zn at 2.00 Å (4 O), Ga at 2.11 Å (5 O)", "initial-state_shift_in_r²SCAN_eV": 0.26, "cross-section_in_Mb_at_every_0.5_eV_from_528_eV": {"r²SCAN, whole hole": "0.00 0.00 0.00 0.00 0.00 0.00 0.02 0.07 0.18 0.38 0.69 1.00 1.19 1.20 1.06 0.89 0.77 0.72 0.72 0.68 0.61 0.55 0.54 0.56 0.53 0.50 0.49 0.46 0.39 0.36 0.43 0.50 0.51 0.49 0.46 0.41 0.37 0.37 0.37 0.37 0.35"}, "peaks_in_eV_(and_Mb)": {"r²SCAN, whole hole": "534.3 (1.22), 543.9 (0.51)", "r²SCAN, half a hole": "534.4 (1.20), 544.4 (0.61)", "LAK, whole hole": "534.2 (1.15), 544.1 (0.49)"}, "edge_eV": {"r²SCAN, whole hole": 532.2, "r²SCAN, half a hole": 532.1, "LAK, whole hole": 531.99}, "mean_energy_eV": {"r²SCAN, whole hole": 538.66, "r²SCAN, half a hole": 538.91, "LAK, whole hole": 538.56}}, {"O": "atom 124", "neighbours_(and_how_many_O_each_metal_has)": "Ga at 1.88 Å (4 O), Zn at 1.95 Å (4 O), Zn at 1.99 Å (4 O), Zn at 2.01 Å (5 O)", "initial-state_shift_in_r²SCAN_eV": 0.06, "cross-section_in_Mb_at_every_0.5_eV_from_528_eV": {"r²SCAN, whole hole": "0.00 0.00 0.00 0.00 0.00 0.00 0.01 0.03 0.09 0.22 0.41 0.68 0.90 0.96 0.90 0.77 0.71 0.75 0.85 0.94 1.02 0.93 0.78 0.76 0.77 0.71 0.58 0.50 0.47 0.46 0.42 0.40 0.45 0.51 0.50 0.43 0.40 0.38 0.34 0.33 0.31"}, "peaks_in_eV_(and_Mb)": {"r²SCAN, whole hole": "534.5 (0.96), 538.0 (1.02), 544.7 (0.52)", "r²SCAN, half a hole": "534.6 (0.89), 537.9 (1.10), 540.1 (0.97), 544.3 (0.66)", "LAK, whole hole": "534.4 (0.91), 538.0 (0.97), 544.7 (0.50)"}, "edge_eV": {"r²SCAN, whole hole": 532.59, "r²SCAN, half a hole": 532.53, "LAK, whole hole": 532.52}, "mean_energy_eV": {"r²SCAN, whole hole": 539.12, "r²SCAN, half a hole": 539.5, "LAK, whole hole": 539.1}}, {"O": "atom 119", "neighbours_(and_how_many_O_each_metal_has)": "Ga at 1.80 Å (4 O), Zn at 1.89 Å (4 O), Zn at 1.98 Å (4 O)", "initial-state_shift_in_r²SCAN_eV": -0.51, "cross-section_in_Mb_at_every_0.5_eV_from_528_eV": {"r²SCAN, whole hole": "0.00 0.00 0.00 0.00 0.00 0.01 0.05 0.12 0.23 0.36 0.51 0.66 0.79 0.90 0.92 0.93 1.09 1.24 1.05 0.78 0.60 0.54 0.54 0.53 0.54 0.53 0.50 0.47 0.42 0.39 0.37 0.34 0.35 0.40 0.42 0.40 0.36 0.32 0.29 0.28 0.32"}, "peaks_in_eV_(and_Mb)": {"r²SCAN, whole hole": "536.5 (1.24), 544.9 (0.42)", "r²SCAN, half a hole": "536.4 (1.44), 544.5 (0.51)", "LAK, whole hole": "536.3 (1.15), 544.9 (0.42)"}, "edge_eV": {"r²SCAN, whole hole": 532.09, "r²SCAN, half a hole": 532.12, "LAK, whole hole": 531.95}, "mean_energy_eV": {"r²SCAN, whole hole": 538.57, "r²SCAN, half a hole": 538.96, "LAK, whole hole": 538.5}}, {"O": "atom 137", "neighbours_(and_how_many_O_each_metal_has)": "Ga at 1.89 Å (4 O), Zn at 1.92 Å (3 O), Zn at 2.15 Å (4 O), Zn at 2.25 Å (5 O)", "initial-state_shift_in_r²SCAN_eV": 0.71, "cross-section_in_Mb_at_every_0.5_eV_from_528_eV": {"r²SCAN, whole hole": "0.00 0.00 0.00 0.00 0.00 0.00 0.02 0.07 0.18 0.45 0.78 1.06 1.19 1.12 0.98 0.96 0.93 0.86 0.77 0.70 0.69 0.67 0.58 0.53 0.53 0.49 0.43 0.40 0.36 0.35 0.37 0.38 0.37 0.35 0.31 0.31 0.32 0.31 0.30 0.28 0.29"}, "peaks_in_eV_(and_Mb)": {"r²SCAN, whole hole": "534.0 (1.19)", "r²SCAN, half a hole": "536.0 (1.17)", "LAK, whole hole": "533.9 (1.14)"}, "edge_eV": {"r²SCAN, whole hole": 532.17, "r²SCAN, half a hole": 532.02, "LAK, whole hole": 532.09}, "mean_energy_eV": {"r²SCAN, whole hole": 538.2, "r²SCAN, half a hole": 538.47, "LAK, whole hole": 538.16}}, {"O": "atom 76", "neighbours_(and_how_many_O_each_metal_has)": "Ga at 1.89 Å (4 O), Zn at 2.00 Å (4 O), Zn at 2.03 Å (4 O), Zn at 2.11 Å (5 O)", "initial-state_shift_in_r²SCAN_eV": 0.66, "cross-section_in_Mb_at_every_0.5_eV_from_528_eV": {"r²SCAN, whole hole": "0.00 0.00 0.00 0.00 0.00 0.00 0.00 0.02 0.07 0.23 0.50 0.87 1.21 1.40 1.34 1.11 0.93 0.85 0.76 0.69 0.57 0.43 0.40 0.46 0.53 0.55 0.52 0.50 0.51 0.50 0.45 0.41 0.39 0.38 0.37 0.35 0.34 0.35 0.35 0.35 0.36"}, "peaks_in_eV_(and_Mb)": {"r²SCAN, whole hole": "534.6 (1.41), 540.4 (0.55)", "r²SCAN, half a hole": "535.0 (1.37), 540.3 (0.67)", "LAK, whole hole": "534.4 (1.37), 540.4 (0.52)"}, "edge_eV": {"r²SCAN, whole hole": 532.55, "r²SCAN, half a hole": 532.44, "LAK, whole hole": 532.44}, "mean_energy_eV": {"r²SCAN, whole hole": 538.58, "r²SCAN, half a hole": 538.87, "LAK, whole hole": 538.5}}, {"O": "atom 79", "neighbours_(and_how_many_O_each_metal_has)": "Ga at 1.84 Å (4 O), Zn at 1.99 Å (5 O), Zn at 1.99 Å (4 O), Zn at 2.11 Å (5 O)", "initial-state_shift_in_r²SCAN_eV": 0.22, "cross-section_in_Mb_at_every_0.5_eV_from_528_eV": {"r²SCAN, whole hole": "0.00 0.00 0.00 0.00 0.00 0.00 0.01 0.04 0.11 0.26 0.43 0.67 0.93 1.06 1.07 0.99 0.90 0.89 0.87 0.90 0.82 0.70 0.63 0.58 0.59 0.63 0.63 0.59 0.54 0.50 0.48 0.46 0.45 0.42 0.36 0.30 0.28 0.31 0.32 0.30 0.29"}, "peaks_in_eV_(and_Mb)": {"r²SCAN, whole hole": "534.8 (1.08), 540.7 (0.64)", "r²SCAN, half a hole": "534.9 (1.01), 537.3 (1.20), 540.8 (0.82)", "LAK, whole hole": "534.6 (1.04), 540.8 (0.61), 546.8 (0.31)"}, "edge_eV": {"r²SCAN, whole hole": 532.48, "r²SCAN, half a hole": 532.47, "LAK, whole hole": 532.41}, "mean_energy_eV": {"r²SCAN, whole hole": 538.78, "r²SCAN, half a hole": 539.16, "LAK, whole hole": 538.75}}, {"O": "atom 85", "neighbours_(and_how_many_O_each_metal_has)": "Ga at 1.80 Å (4 O), Zn at 1.89 Å (4 O), Zn at 1.90 Å (4 O)", "initial-state_shift_in_r²SCAN_eV": -0.35, "cross-section_in_Mb_at_every_0.5_eV_from_528_eV": {"r²SCAN, whole hole": "0.00 0.00 0.00 0.00 0.00 0.00 0.02 0.06 0.15 0.27 0.39 0.53 0.69 0.80 0.94 1.16 1.22 1.19 1.15 1.03 0.83 0.61 0.51 0.50 0.49 0.46 0.42 0.38 0.32 0.28 0.31 0.37 0.40 0.40 0.42 0.44 0.41 0.39 0.39 0.38 0.38"}, "peaks_in_eV_(and_Mb)": {"r²SCAN, whole hole": "535.9 (1.22), 545.4 (0.44)", "r²SCAN, half a hole": "537.1 (1.52), 544.9 (0.52)", "LAK, whole hole": "535.8 (1.19), 545.3 (0.44)"}, "edge_eV": {"r²SCAN, whole hole": 532.42, "r²SCAN, half a hole": 532.5, "LAK, whole hole": 532.32}, "mean_energy_eV": {"r²SCAN, whole hole": 538.81, "r²SCAN, half a hole": 539.2, "LAK, whole hole": 538.73}}], "mean_spectrum_of_those_atoms": {"cross-section_in_Mb_at_every_0.5_eV_from_528_eV": {"r²SCAN, whole hole": "0.00 0.00 0.00 0.00 0.00 0.00 0.02 0.06 0.16 0.32 0.55 0.79 0.97 1.04 1.03 0.98 0.94 0.92 0.88 0.81 0.73 0.64 0.58 0.56 0.56 0.54 0.50 0.46 0.42 0.41 0.40 0.41 0.41 0.41 0.40 0.38 0.36 0.35 0.34 0.33 0.33", "r²SCAN, half a hole": "0.00 0.00 0.00 0.00 0.00 0.01 0.04 0.10 0.20 0.32 0.48 0.67 0.83 0.95 1.00 1.01 1.07 1.12 1.12 1.04 0.91 0.80 0.76 0.74 0.73 0.70 0.65 0.58 0.54 0.52 0.50 0.51 0.52 0.52 0.49 0.45 0.43 0.40 0.38 0.37 0.37", "LAK, whole hole": "0.00 0.00 0.00 0.00 0.00 0.01 0.03 0.08 0.19 0.37 0.60 0.82 0.96 1.00 0.98 0.94 0.90 0.88 0.83 0.77 0.69 0.61 0.56 0.54 0.54 0.52 0.48 0.45 0.41 0.39 0.38 0.39 0.40 0.40 0.40 0.38 0.35 0.34 0.33 0.32 0.32"}, "peaks_in_eV_(and_Mb)": {"r²SCAN, whole hole": "534.6 (1.04)", "r²SCAN, half a hole": "536.7 (1.13)", "LAK, whole hole": "534.4 (1.00)"}, "edge_eV": {"r²SCAN, whole hole": 532.3, "r²SCAN, half a hole": 532.23, "LAK, whole hole": 532.18}, "mean_energy_eV": {"r²SCAN, whole hole": 538.66, "r²SCAN, half a hole": 538.98, "LAK, whole hole": 538.6}}, "run_times": ["r²SCAN ground state, with core levels and field gradients, in VASP (150 atoms): 329 s on 16 vCPUs (AMD EPYC).", "r²SCAN single point with a core hole, and its absorption at that density, in VASP, 8 runs (150 atoms): 1,135 to 2,990 s each on 16 vCPUs (AMD EPYC, Intel Xeon).", "r²SCAN single point with half a core hole, and its absorption at that density, in VASP, 8 runs (150 atoms): 1,028 to 3,336 s each on 16 vCPUs (AMD EPYC, Intel Xeon).", "LAK single point with a core hole, and its absorption at that density, in VASP, 8 runs (150 atoms): 988 to 1,747 s each on 16 vCPUs (AMD EPYC, Intel Xeon).", "LAK ground state, with core levels and field gradients, in VASP (150 atoms): 434 s on 16 vCPUs (Intel Xeon)."]}